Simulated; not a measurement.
{"formula": "MgPt2Ge", "space_group": "Cmcm", "property": "orbital make-up of the electronic states", "method": {"name": "r²SCAN, with Löwdin's projections of the states", "program": "our DFT code", "known_error": "In our tests on 61 crystals, our DFT code and VASP agreed within 0.05 eV on a centre and 1 point on a share nine times in ten, but another choice of orbitals often changes a share by 10 to 60% of itself, and typically moves a centre by 0.1 eV, or by 0.3 for an early metal's d and 0.7 for a metal's p."}, "notes": ["Our DFT code projects the states on free atoms' orbitals, made orthogonal by Löwdin's method, and our own script averages over energy, so counts and shares are approximate.", "A shell's centre is the mean energy of the middle 80% of its filled states, over all its element's atoms, and its marks are the means around their 10% and 90% points. Its count includes its share of the bonds, so a formally empty shell has one too.", "Energies are from the Fermi level, and states are counted down to −12 eV, or −17 for Ge 4s and Ge 4p. A shell may have gaps between its marks, so its centre is a mean and needn't be a level. Weight in a distant band can pull a mark far out, and the centre too.", "Densities of states are of both spins, and are converged to about 5%, except beside narrow peaks and in dips. Those at the Fermi level are averaged over about 0.1 eV, so beside a steep edge they take in its tail.", "The rest of the states lies in shells that aren't named, such as most elements' outer s, or in no orbital, as between the atoms. Most metals' empty p shells aren't projected on, so their neighbours' counts and shares take in part of that weight.", "These states are calculated without spin–orbit coupling, which would split Pt 5d."], "values": {"filled_shells": {"Pt 5d": {"electrons_per_atom": 9.2, "centre_eV": -3.64, "lower_mark_eV": -5.7, "upper_mark_eV": -1.6}, "Ge 4s": {"electrons_per_atom": 1.5, "centre_eV": -9.46, "lower_mark_eV": -11.6, "upper_mark_eV": -2.0}, "Ge 4p": {"electrons_per_atom": 3.0, "centre_eV": -4.76, "lower_mark_eV": -7.2, "upper_mark_eV": -1.0}}, "states_at_the_fermi_level_per_eV_per_atom": 0.23, "mean_states_per_eV_per_atom_in_ranges_from_the_fermi_level": {"−1.5 to 0 eV": 0.42, "−0.3 to 0 eV": 0.23, "0 to 0.3 eV": 0.26, "0 to 1.5 eV": 0.28}, "shares_at_the_fermi_level_percent": {"Pt 5d": 34, "Ge 4p": 29, "Ge 4s": 6, "the rest": 31}, "states_at_the_fermi_level_per_eV_per_atom_of_its_element": {"Pt 5d": 0.16, "Ge 4s": 0.057, "Ge 4p": 0.27}}, "structure": {"cell": {"a": 3.398, "b": 10.636, "c": 7.129}, "sites": [["Mg", "4c", 0, 0.0284, 0.25], ["Pt", "8f", 0, 0.3705, 0.0448], ["Ge", "4c", 0, 0.7555, 0.25]], "relaxed_in": "r²SCAN", "starting_structure": "a calculated one from the Alexandria database"}, "ground_state": {"method": "r²SCAN", "program": "our DFT code", "energy_above_hull_meV_per_atom": 48, "magnetic_order": "none"}, "notes_on_the_results": {"notes": ["Within 1.5 eV of the Fermi level the density of states, per eV and atom and averaged over about 0.1 eV, is highest (0.83) at −1.45 eV. Within 1.5 eV of the Fermi level it is lowest (0.22) at −0.05 eV."]}, "run_times": {"this_property": ["Our DFT code, r²SCAN single point with density of states (8 atoms, 605 k-points, 3,600-point k-mesh for the density of states): 23 s on 16 vCPUs (AMD EPYC)."]}}